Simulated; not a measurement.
{"formula": "Cs3CaSn2F9", "space_group": "P-3m1", "property": "spin–orbit splittings at the band edges", "method": {"name": "r²SCAN with spin–orbit coupling", "program": "dft", "known_error": "In our tests on 11 semiconductors with no atom heavier than tellurium, r²SCAN's split-off energies were typically 5% under the measured ones (in Carrier and Wei, arXiv:cond-mat/0403409), while its gaps are usually too narrow, and its spin splittings have had only one test against measurement (Sakano et al., arXiv:1205.3005)."}, "notes": ["The bands, and so the gap, were made self-consistent with spin–orbit coupling, with no atom moved.", "The crystal has an inversion, which with time reversal keeps every level twofold, so no band's spins are split.", "The remaining notes are on the crystal's structure and ground state.", "The gap of a halide in r²SCAN is typically 25 to 35% too narrow, by our tests.", "With spin–orbit coupling a gap in r²SCAN is usually too narrow, so it needn't be nearer the real one than the gap without."], "structure": {"cell": {"a": 6.595, "c": 8.074}, "sites": [["Cs", "1a", 0, 0, 0], ["Cs", "2d", "1/3", "2/3", 0.3345], ["Ca", "1b", 0, 0, 0.5], ["Sn", "2d", "1/3", "2/3", 0.8263], ["F", "3e", 0.5, 0, 0], ["F", "6i", 0.1605, 0.8395, 0.6606]], "relaxed_in": "r²SCAN", "starting_structure": "a calculated one from the Alexandria database"}, "values": {"r²SCAN_gap_without_the_coupling_eV": 3.43, "r²SCAN_gap_with_the_coupling_eV": 3.18, "valence_top_at": "Γ", "conduction_bottom_at": "A", "valence_spin_splitting_meV": 0, "valence_spin_splitting_coefficient_α_eV_Å": 0, "conduction_split_off_energy_eV": 0.38, "conduction_spin_splitting_meV": 0, "conduction_spin_splitting_coefficient_α_eV_Å": 0}, "ground_state": {"method": "r²SCAN", "program": "dft", "energy_above_hull_meV_per_atom": 95, "magnetic_order": "none"}, "notes_on_the_results": {"notes": ["Without the coupling, the conduction edge at A has three levels within 29 meV. With it, the second pair of levels there lies 367 meV higher than the first, and the third 390 meV higher. That fits one threefold level which the crystal field has split, with a split-off energy of 378 meV, though the levels' orbitals weren't examined.", "Without the coupling, the valence edge isn't a threefold level that lies clear of the other bands, so it gets no split-off energy."]}, "run_times": {"this_property": ["r²SCAN+SOC single point with band energies (15 atoms, 36 k-points, with a search for the band edges over many further k-points): 8 s on 16 vCPUs (Intel Xeon)."]}}